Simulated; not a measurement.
{"formula": "HgRe2O8", "space_group": "P-3", "property": "refractive index and optical absorption", "method": {"name": "r²SCAN+rVV10 by independent particles, moved to HSE06's gap, without excitons, local fields, phonons or spin–orbit coupling", "program": "dft", "known_error": "In our tests on 54 crystals with direct gaps over 1.2 eV, it missed the refractive index measured below the gap by 3% on average, while Abbe numbers were about a quarter too high, and absorption near the edge was often only half the measured."}, "notes": ["Local fields would lower the index and the absorption most for light polarised perpendicular to its layers. In our tests on four layered semiconductors, that index less the one within the layers was 0.2 to 0.6 too high, so a large birefringence may be half the real one, and a small one many times too small or of the wrong sign. If p, d or f levels of Hg and Re form a band edge, spin–orbit coupling mixes them, which can brighten a weak or forbidden transition, though not one that parity forbids, and can shrink the spread between polarisations.", "The onsets share the error of HSE06's gap. In our tests on 35 oxides of early transition metals to which it gave over 4 eV, HSE06's gap was always wider than the measured one, mostly an edge of absorption, by 1.0 eV on average.", "Coordinates of k are in the reciprocal axes of the conventional cell.", "The remaining notes are on the crystal's structure and ground state.", "The gap in r²SCAN+rVV10 is typically 20 to 30% too narrow, by our tests."], "caution": "Some of these results are doubtful; see the notes after them.", "structure": {"cell": {"a": 5.468, "c": 7.338}, "sites": [["Hg", "1a", 0, 0, 0], ["Re", "2d", "1/3", "2/3", 0.2673], ["O", "2d", "1/3", "2/3", 0.499], ["O", "6g", 0.0439, 0.3575, 0.1878]], "relaxed_in": "r²SCAN+rVV10", "starting_structure": "a calculated one, made by putting other elements into a structure from the Materials Project or the Crystallography Open Database and relaxing it with the learned potential PET-OMat"}, "values": {"refractive_index_at_long_wavelengths": 1.95, "electronic_permittivity": 3.79, "refractive_index_at_589_nm": 2.0, "refractive_index_at_589_nm_by_polarisation": {"across c": 1.99, "along c": 2.02}, "birefringence_at_long_wavelengths": 0.034, "birefringence_at_589_nm": 0.035, "abbe_number": 26, "onset_of_direct_absorption_at_1_per_μm_eV": 4.59, "onset_above_band_gap_eV": 0.18, "onset_of_direct_absorption_at_10_per_μm_eV": 5.04, "direct_absorption_at_589_nm_per_μm": 0, "efficiency_of_an_ideal_solar_cell_0.5_μm_thick_by_direct_absorption_percent": 0.0}, "ground_state": {"method": "r²SCAN+rVV10", "program": "dft", "energy_above_hull_meV_per_atom": 40, "magnetic_order": "none"}, "notes_on_the_results": {"notes": ["Every transition is moved up by 1.05 eV, which makes the least direct gap 4.52 eV, as in HSE06. The band gap in HSE06 is 4.40 eV, and without phonons nothing is absorbed between the two.", "The transition across r²SCAN+rVV10's least direct gap, at a point near k = (0.22, 0.39, 0.4), is weak: its Kane energy 2|p|²/m is 0.02 eV, as a mean over polarisations (0.03 across c and 0.00 along c). The first transition at that point whose mean Kane energy is 1 eV or more lies 1.08 eV higher.", "Some polarisation reaches 1 per μm at 4.56 eV, and at 4.93 eV all of them do, a spread of 0.37 eV. By axis, it is first reached at 4.56 eV across c and 4.93 eV along c.", "Up to 12 eV, the mean ε₂, smoothed by 0.1 eV, has peaks of 6.1 at 5.8 eV, 5.2 at 8.2 eV, 5.3 at 9.1 eV and 2.8 at 11.3 eV.", "Spin–orbit coupling, which is left out, narrows the least direct gap by 0.08 eV, and may move the onsets by as much.", "The remaining notes are on the crystal's structure and ground state.", "The crystal's relaxation moved far from the starting structure.", "The crystal lies 40 meV per atom above another structure of this formula, one built by analogy with a form of PbRe₂O₈, in space group P31m."]}, "run_times": {"this_property": ["HSE06 single point with band energies (11 atoms, 24 k-points, bands at 1 k-point): 7 s on 16 vCPUs (AMD EPYC).", "r²SCAN+rVV10 single point with independent-particle optics (11 atoms, 81 k-points, 98 bands, k·p interpolation between the k-points): 43 s on 4 vCPUs (Intel Xeon).", "r²SCAN+rVV10 single point with independent-particle optics (11 atoms, 81 k-points, 1 k-point for the optics, 30 empty bands): 21 s on 4 vCPUs (Intel Xeon).", "Together these used 6.1 vCPU-minutes."]}}